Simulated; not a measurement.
{"formula": "Tl2SnS3", "space_group": "P-1", "property": "electric field gradients and quadrupole couplings", "method": {"name": "r²SCAN+rVV10", "program": "dft", "known_error": "In our tests on 74 crystals, 83 quadrupole couplings of various elements lay typically 10% from the measured ones, and within 25% four times in five, though small ones can be far off."}, "notes": ["The gradients are for atoms at rest. Vzz is the tensor's principal value of largest size. A coupling is the size of eQVzz/h, for the isotope's tabulated quadrupole moment Q (Stone, IAEA, INDC(NDS)-0833, 2021). A site's number counts its element's sites in the structure's order.", "Spin–orbit coupling is left out, which can move the gradients at and beside Tl and Sn. In our tests it moved some heavy elements' by next to nothing, and Bi's in Bi₂Se₃ by over half.", "We haven't compared a gradient at Tl1 and Tl2 with measurement, so the known error doesn't cover it.", "The remaining notes are on the crystal's structure and ground state.", "The gap in r²SCAN+rVV10 is typically 20 to 30% too narrow, by our tests.", "With spin–orbit coupling a gap in r²SCAN+rVV10 is usually too narrow, so it needn't be nearer the real one than the gap without."], "caution": "Some of these results are doubtful; see the notes after them.", "values": {"sites": {"Tl1": {"Vzz_1e21_V_per_m2": -10.4, "asymmetry": 0.79}, "Tl2": {"Vzz_1e21_V_per_m2": -8.01, "asymmetry": 0.15}, "Sn": {"Vzz_1e21_V_per_m2": 11.7, "asymmetry": 0.9}, "S1": {"Vzz_1e21_V_per_m2": -12.3, "asymmetry": 0.54, "Vzz_axis": "at 89° to its shortest bond (to Sn)", "isotope": "33S", "quadrupole_coupling_size_MHz": 20.7, "highest_NQR_line_MHz": 10.8}, "S2": {"Vzz_1e21_V_per_m2": 14.0, "asymmetry": 0.12, "Vzz_axis": "towards a neighbouring Sn", "isotope": "33S", "quadrupole_coupling_size_MHz": 23.5, "highest_NQR_line_MHz": 11.8}, "S3": {"Vzz_1e21_V_per_m2": 13.9, "asymmetry": 0.02, "Vzz_axis": "towards a neighbouring Sn", "isotope": "33S", "quadrupole_coupling_size_MHz": 23.3, "highest_NQR_line_MHz": 11.7}}}, "structure": {"cell": {"a": 6.786, "b": 7.139, "c": 8.304, "alpha": 90.95, "beta": 71.98, "gamma": 65.09}, "sites": [["Tl", "2i", 0.1076, 0.0422, 0.1856], ["Tl", "2i", 0.2545, 0.302, 0.6215], ["Sn", "2i", 0.4263, 0.4431, 0.1975], ["S", "2i", 0.218, 0.5549, -0.0068], ["S", "2i", 0.2393, 0.715, 0.4361], ["S", "2i", 0.4979, 0.0991, 0.2427]], "relaxed_in": "r²SCAN+rVV10", "starting_structure": "a guess, made by putting other elements into another crystal's structure, and relaxing or resizing it with learned potentials"}, "ground_state": {"method": "r²SCAN+rVV10", "program": "dft", "energy_above_hull_meV_per_atom": 45, "magnetic_order": "none"}, "notes_on_the_results": {"notes": ["By Löwdin's projections, S1's p orbital along the axis of Vzz holds 1.75 electrons, and the two across it 1.42 each on average; S2's p orbital along the axis of Vzz holds 1.31 electrons, and the two across it 1.66 each on average; S3's p orbital along the axis of Vzz holds 1.30 electrons, and the two across it 1.66 each on average. These counts move charge from anions to cations, so they compare only between sites with like neighbours, and to about 0.03 electron. In our tests such counts followed large changes of a gradient, but not always those of about 10%.", "Where the asymmetry is near 1, Vzz's sign and axis say little.", "The remaining notes are on the crystal's structure and ground state.", "The crystal lies 45 meV per atom above another structure of this formula, one from our own calculations in space group Pnma.", "Another structure of this formula, a measured one (COD 1540278) in space group C2/m, lies 27 meV per atom below the crystal."]}, "run_times": {"this_property": ["r²SCAN+rVV10 single point with electric field gradients (12 atoms, 120 k-points): 15 s on 16 vCPUs (Intel Xeon).", "r²SCAN+rVV10 single point (12 atoms, 120 k-points): 24 s on 16 vCPUs (Intel Xeon).", "Together these used 10 vCPU-minutes."]}}